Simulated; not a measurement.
{"formula": "Cs2U3TaO12", "space_group": "C2/m", "property": "relaxed structure and formation energy", "method": {"name": "r²SCAN+U (U = 1 eV on uranium)", "program": "dft", "known_error": "On oxides and halides of Ce and uranium in our tests, it missed measured formation enthalpies by 0.04 eV per atom on average."}, "notes": ["A learned potential took the relaxation's first steps, and DFT finished it. No distortion of lower symmetry was looked for, except any that an order of spins or orbitals brings, so the crystal may be unstable against one.", "The values with spin–orbit coupling rest on a further run, with no atom moved and the spins started along c. All the others leave it out.", "The hull is built from a list of measured and predicted phases of these elements, in the same method. Most of those were relaxed by a learned potential and then loosely by DFT, which in a few left the potential's cell as it was.", "The energies of the metals with a U, and of O₂, F₂ and Cl₂, each have a shift that is fitted to measured formation enthalpies.", "A label such as U1 counts that element's sites, in the structure's order.", "The formation energy is relative to bcc Cs, uranium's fitted energy, bcc Ta and O₂'s fitted energy.", "The moments on uranium are the spins alone, without the orbital moment, which opposes the spin and is usually as large or larger. The real moments on uranium, and their order, may be quite different, or they may vanish.", "Uranium has no stable isotope, so this crystal is radioactive.", "Its gap is called direct or indirect in the zone of the magnetic cell, which is twice as large as the crystal's primitive cell and folds its bands.", "The formation energy isn't corrected for spin–orbit coupling.", "In our tests on UO₂, CeO₂ and CeF₃, the gap in r²SCAN+U was about 1 to 3 eV too narrow (against the measured gaps in Chen and Kaltsoyannis, J. Phys. Chem. C 126, 11426, 2022; Lukens et al., Chemical Science, 2023; and Itoh et al., Journal of Luminescence, 2009).", "With spin–orbit coupling a gap in r²SCAN+U is usually too narrow, so it needn't be nearer the real one than the gap without.", "r²SCAN+U can choose the wrong magnetic order, or give one to a crystal that really has none.", "With a U, an order of the f orbitals can distort a crystal far more than it really does."], "caution": "Some of these results are doubtful; see the notes after them.", "values": {"formation_energy_eV_per_atom": -3.142, "energy_above_hull_meV_per_atom": 5, "band_gap_eV": 1.44, "gap_is_direct": true, "least_direct_gap_eV": 1.44, "density_g_per_cm3": 6.74, "volume_Å3_per_atom": 18.52, "magnetic_order": "antiferromagnetic", "kind_of_order_is_decided_in_this_method": false, "net_moment_μB_per_formula_unit": 0.0, "band_gap_with_spin_orbit_eV": 1.09, "dimensions_of_bonding": 3, "is_polar": false, "nearest_neighbours_Å": {"Ta–O": 1.98, "U–O": 2.05, "Cs–O": 3.39}, "neighbours": {"Cs": "9 O at 3.39 to 3.76 Å [9 more O at 4.01 to 4.03 Å]", "U1": "6 O (2 at 2.08 and 4 at 2.19 Å) [UO₆ octahedron]", "U2": "6 O (2 at 2.05, 2 at 2.07 and 2 at 2.12 Å) [UO₆ octahedron]", "Ta": "6 O at 1.98 Å [TaO₆ octahedron]", "O1 and O3": "1 Ta at 1.98 Å, 1 U at 2.07 to 2.08 Å and 1 Cs at 3.42 to 3.46 Å", "O2 and O4": "2 U at 2.05 to 2.19 Å (137 to 139° apart) and 2 Cs at 3.39 to 3.76 Å"}, "shortest_distances_of_other_pairs_Å": {"U–Ta": 3.82, "U–U": 3.94}, "lowest_mixture_of_other_formulas": [{"formula": "CsUTaO6", "space_group": "Imma", "share_of_atoms": 0.5, "formation_energy_eV_per_atom": -3.101, "structure_is_from": "Alexandria"}, {"formula": "CsU2O6", "space_group": "P-1", "share_of_atoms": 0.5, "formation_energy_eV_per_atom": -3.194, "structure_is_from": "the Materials Project"}], "energy_above_that_mixture_meV_per_atom": 5}, "structure": {"cell": {"a": 13.197, "b": 7.923, "c": 7.645, "beta": 123.48}, "sites": [["Cs", "4i", 0.3711, 0, 0.1286], ["U", "2a", 0, 0, 0], ["U", "4f", 0.25, 0.25, 0.5], ["Ta", "2c", 0, 0, 0.5], ["O", "4i", 0.0615, 0, 0.8019], ["O", "4i", 0.3177, 0, 0.5566], ["O", "8j", 0.1195, 0.1788, 0.5563], ["O", "8j", 0.1326, 0.1971, 0.1878]], "relaxed_in": "r²SCAN+U (U = 1 eV on uranium)", "before_relaxation": {"source": "a calculated one from the Alexandria database", "space_group": "R-3m", "cell": {"a": 7.925, "c": 18.693}, "sites": [["Cs", "6c", 0, 0, 0.3725], ["U", "9d", 0.5, 0, 0.5], ["Ta", "3a", 0, 0, 0], ["O", "18h", 0.12, 0.88, 0.9393], ["O", "18h", 0.1274, 0.8726, 0.1918]]}}, "notes_on_the_results": {"notes": ["The crystal's relaxation began in space group R-3m with 18 atoms in the primitive cell, and didn't keep that symmetry.", "Through its 6 O, each U shares corners with 4 U (U–O–U 137 to 139°) and 2 Ta. Through its 6 O, Ta shares corners with 6 U. That count leaves out Cs.", "No other structure of this formula was found to lie lower.", "The magnetic order is undecided, since the lowest states are too close to rank with confidence. The spins lie 7.6 Å or more apart and hardly couple, so they would be paramagnetic at all but the lowest temperatures.", "Occupations of the f shells' natural orbitals, out of 1 for each spin, with U = 1 eV on uranium: U1, majority 0.99, 0.27, 0.19 × 2, 0.09, 0.08, 0.06 and minority 0.21, 0.15 × 2, 0.08 × 2, 0.06, 0.00; U2, 0.31, 0.28, 0.25, 0.14, 0.13 × 2, 0.00 in both spins. These 5f orbitals are found without spin–orbit coupling, which would mix them, so the real states are combinations of them.", "The electrons with a U may settle in several states, and this is the lowest that a search found in this cell. The orbitals with a U have less symmetry than the starting structure, and the atoms were free to follow.", "Its band edges weren't searched for again with spin–orbit coupling, so its gap with that may be too wide."]}, "run_times": {"relaxation_and_ground_state": ["The learned potential PET-OMat, first guess at the structure, which DFT may not use (18 atoms): 8 s on 4 vCPUs (AMD EPYC).", "r²SCAN+U single point, 9 runs (18 atoms): from 34 s (24 k-points, spin-polarised, light settings) to 73 s (36 k-points, spin-polarised, light settings) on 4 vCPUs (Intel Xeon), summing to 7.8 min.", "r²SCAN+U single point, 11 runs (spin-polarised): from 34 s (36 atoms, 15 k-points, light settings) to 96 s (18 atoms, 128 k-points) on 16 vCPUs, summing to 11 min.", "r²SCAN+U search for the lowest filling of the orbitals, 3 runs (spin-polarised, light settings): from 89 s (36 atoms, 4 k-points) to 7.1 min (18 atoms, 2×2×2 k-mesh) on 4 vCPUs (Intel Xeon), summing to 16 min.", "r²SCAN+U relaxation, 2 runs (18 atoms, spin-polarised): 5.0 min (4×4×4 k-mesh, 10 steps) and 8.2 min (60 k-points, 17 steps) on 16 vCPUs (Intel Xeon).", "r²SCAN+U single point with band energies, 3 runs (36 atoms, spin-polarised): from 87 s (15 k-points, bands at 9 k-points) to 4.7 min (64 k-points, bands at 49 k-points) on 16 vCPUs (Intel Xeon), summing to 9.2 min.", "r²SCAN+U+SOC single point with band energies (36 atoms, 15 k-points, bands at 9 k-points): 8.9 min on 16 vCPUs (Intel Xeon).", "Together these used 13 vCPU-hours."]}}